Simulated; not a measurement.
{"formula": "Ba2ZnN2", "space_group": "I4/mmm", "property": "point defect", "of": {"defect": "La on Ba's site"}, "method": {"name": "DD-RSH-CAM supercell at one k-point, with the atoms held where r²SCAN left them after a search in PBEsol, and corrected for its size", "program": "VASP 6.6.1, with our DFT code for the band gap and the permittivities, and pydefect 0.10.1 for the correction", "known_error": "Seventeen donors' levels were 0.19 eV from measured ones on average, but the six deeper than 0.1 eV were 0.4 off and the worst 1.7."}, "notes": ["Charges from +1 to −1 were calculated, in a supercell of 60 atoms whose images lie 11.8 Å apart. There, at one mean-value k-point, away from Γ, VASP relaxed ten defect structures with PBEsol, and then, with r²SCAN, the best at each charge that the defect held. A relaxation stops, often at its first step in the second functional, once it is predicted to gain under 4 meV more in the first or 8 meV in the second, and that gain is counted. One that runs out of steps may have up to 50 meV left. The size correction (after Kumagai and Oba) uses a static permittivity of 23 to 32 by axis.", "Only the nearest neighbours are listed, so longer bonds may be left out.", "A shallow level's depth isn't the hybrid's own, since the model takes its mass and permittivity from the study in r²SCAN."], "caution": "Some of these results are doubtful; see the notes after them.", "values": {"host_band_gap_eV": 1.66, "stable_charges": [1, 0], "further_charges_may_be_stable": true, "transition_levels": [{"charges": "+1/0", "above_valence_band_eV": 1.65, "below_conduction_band_eV": 0.01, "kind": "shallow donor"}]}, "structure": {"cell": {"a": 4.175, "c": 12.904}, "sites": [["Ba", "4e", 0, 0, 0.3444], ["Zn", "2a", 0, 0, 0], ["N", "4e", 0, 0, 0.1409]], "relaxed_in": "r²SCAN", "starting_structure": "a measured one from the Crystallography Open Database"}, "ground_state": {"method": "r²SCAN", "program": "our DFT code", "energy_above_hull_meV_per_atom": 0, "magnetic_order": "none"}, "notes_on_the_results": {"notes": ["VASP then ran DD-RSH-CAM on two of the defect's structures and on the perfect cell, with the atoms held. Those are the states that were stable in r²SCAN or might become so, with any other spin that lay lowest in PBEsol but that neither of the two could hold, and the hybrid hasn't tested any other charge. The valence-band top is the perfect cell's highest level, moved by r²SCAN's step from its k-point to the true top, and the gap of 1.7 eV is DD-RSH-CAM's by our DFT code. DD-RSH-CAM's share of exact exchange falls from 100% at short range to 16% at long range, which is the inverse of the crystal's electronic permittivity, and is half way between at 0.4 Å.", "As the Fermi level rises through the gap, the defect's charge goes from +1 to 0. (+1/0) is shallow: no deeper state of its electron was found, and a hydrogen-like model with a calculated band mass of 0.68 free-electron masses binds it by roughly 0.012 eV. No negative state was found to be stable in the gap.", "Counting from the valence-band top, the study from r²SCAN's energies, in HSE06's gap of 1.3 eV, has (+1/0) shallow, about 0.012 eV from the conduction-band bottom by a hydrogen-like model.", "At a charge of +1, it has 5 N at 2.32 to 2.73 Å, where Ba had 5 N at 2.63 to 2.96 Å.", "In DD-RSH-CAM some of the charge is in a band at a charge of 0, so that state is left out.", "Where La has a partly filled d or f shell, its levels are less sure, since its structures and spins come from semilocal functionals, and a hybrid too can misplace such a shell. At a charge of −1 the extra electrons spread widely from each of the search's usual starting structures that settled in PBEsol, whose conduction band lies too low. So four distorted starting structures were relaxed again at a k-point where that band lies 0.45 eV higher. None gave a settled structure with those electrons localised in the gap. A DX centre isn't ruled out.", "These further numbers aren't settled. A state at a charge of 0 isn't counted, since some of the charge is in a band. If it is counted, then by DD-RSH-CAM's own states, at +1 and 0, (+1/0) lies 0.01 eV inside the conduction band. The energy of so spread an electron depends on the cell. At its one k-point, the perfect crystal's lowest empty level lies 0.31 eV above the conduction-band bottom, and the electron gains up to 0.26 eV by exchange with itself.", "The remaining notes are on the crystal's structure and ground state.", "At its size, the gap in r²SCAN is typically 20 to 40% too narrow, by our tests, and can be under half the real one."]}, "run_times": {"this_property": ["Our DFT code, r²SCAN DFPT permittivity and Born charges with their ground state (5 atoms, 400 k-points, further k-points of its own for the field's response): 16 s on 16 vCPUs (AMD EPYC).", "Our DFT code, RPA@r²SCAN dielectric matrix at one q-point with its ground state (5 atoms, 9 k-points, 1,010 empty bands, 150 eV screening cutoff): 12 s on 16 vCPUs (AMD EPYC).", "Our DFT code, DD-RSH-CAM single point (5 atoms, 147 k-points): 23 s on 16 vCPUs (AMD EPYC).", "Our DFT code, DD-RSH-CAM's screened stand-in single point with band energies (5 atoms, 147 k-points, bands at 1 k-point): 32 s on 16 vCPUs (AMD EPYC).", "Our DFT code, r²SCAN single point (5 atoms, 100 k-points): 3 s on 4 vCPUs (Intel Xeon 6975P-C).", "Our DFT code, HSE06 single point with band energies (5 atoms, 147 k-points, bands at 1 k-point): 31 s on 16 vCPUs (AMD EPYC).", "Our DFT code, r²SCAN single point with band energies (5 atoms, 147 k-points, bands at 4 k-points): 6 s on 4 vCPUs (AMD EPYC).", "Our DFT code, r²SCAN DFPT Γ-point phonons, permittivity and Born charges with their ground state (5 atoms, 400 k-points, further k-points of its own for the field's response): 21 s on 16 vCPUs (AMD EPYC).", "pydefect, finite-size charge corrections, 10 runs: 2 to 4 s each on 4 vCPUs (AMD EPYC), summing to 29 s.", "Its runs, timed or not, include those on the perfect crystal, and the semilocal search for the defect's structures."]}}